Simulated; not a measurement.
{"formula": "Sm2Fe12P7", "space_group": "P-6", "property": "magnetic moments under pressure", "method": {"name": "r²SCAN, from cells of slightly less and more volume with the shape and atoms relaxed, at 0 K", "program": "our DFT code", "known_error": "In our tests of r²SCAN on three strongly magnetic metals, the net moment's fall with pressure was within 12% of the measured one in two of them, but three times too small in YFe₂, and in 29 crystals whose d ln m/d ln V was 1 or more, another meta-GGA found no magnetic order in half, and typically differed by a factor of two in the rest; none of those tests used our PAW files with 4f in the core."}, "notes": ["The remaining notes are on the crystal's structure and ground state.", "Sm is calculated as trivalent, with its 4f electrons held in the core, so their moment and levels are left out. Its PAW file is pslibrary's, regenerated with an added f projector that was set by agreement with VASP.", "r²SCAN puts the magnetic metals Cr, Fe and Co too low in energy beside many of their compounds, so one that has been made can seem unstable, most of all where that element is among its competing phases.", "r²SCAN can give a metal moments that are too large, or that the real one lacks, and can choose the wrong order."], "caution": "Some of these results are doubtful; see the notes after them.", "structure": {"cell": {"a": 9.334, "c": 3.6}, "sites": [["Sm", "1a", 0, 0, 0], ["Sm", "1d", "1/3", "2/3", 0.5], ["Fe", "3j", 0.0945, 0.3789, 0], ["Fe", "3j", 0.3967, 0.2211, 0], ["Fe", "3k", 0.0618, 0.7704, 0.5], ["Fe", "3k", 0.5439, 0.1147, 0.5], ["P", "1e", "2/3", "1/3", 0], ["P", "3j", 0.0712, 0.6183, 0], ["P", "3k", 0.2671, 0.0597, 0.5]], "relaxed_in": "r²SCAN", "starting_structure": "a calculated one from the Materials Project"}, "values": {"log_moment_slope_with_log_volume": null, "hydrostatic_bulk_modulus_GPa": null}, "ground_state": {"method": "r²SCAN", "program": "our DFT code", "energy_above_hull_meV_per_atom": 51, "magnetic_order_without_4f_moments": "antiferromagnetic", "kind_of_order_is_decided_in_this_method": false}, "notes_on_the_results": {"notes": ["Under pressure the cell's shape doesn't follow smoothly, so the numbers that follow may be far off, and don't count as results. With 2% less and more volume (steps of 0.02 in ln V), and the shape and atoms relaxed, in the same magnetic order, the pressure changes by +2.83 and −1.96 GPa, which is a bulk modulus of 120 GPa. Each 1% of volume changes a by 0.36% and c by 0.27%. The integral of the spin density's size, which is 1.37 μB per atom, changes by −4.99% when squeezed and by +6.16% when stretched, so d ln m/d ln V is 2.79.", "Its elastic constants didn't settle whether the structure is mechanically stable, and these results are for it with its symmetry kept.", "The remaining notes are on the crystal's structure and ground state.", "The magnetic order is undecided, since the lowest states are too close to rank with confidence.", "A non-collinear magnetic order, of which none was calculated, is likely to be lower.", "In its magnetic order, a distortion strains the crystal by up to 0.3% and shifts atoms by up to 0.07 Å, which is averaged out in the structure that is given."]}, "run_times": {"this_property": ["Our DFT code, r²SCAN relaxation in a fixed cell, 9 runs (42 atoms, 160 k-points, spin-polarised): from 4.8 min (4 steps) to 29 min (19 steps) on 16 vCPUs, summing to 2.5 h."]}}